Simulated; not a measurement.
{"formula": "MnAuBr6", "space_group": "C2/m", "property": "magnetocrystalline anisotropy and orbital moments", "method": {"name": "r²SCAN with spin–orbit coupling, in the projected form, by second variation", "program": "dft", "known_error": "Our tests hardly cover such a crystal, and so don't give its error. r²SCAN has no unique form for spins that can tilt. On 60 random magnets with small cells, in the DFT code but with older PAW data and coarser k-meshes, the spin–orbit part in its multicollinear form, which we trust less, differed from the projected form's by a median of 21%, and had the other sign for 6. In the projected form, second variation came within 10% of self-consistent runs for 56 of the 58 of those that had both."}, "notes": ["These values belong to the calculated collinear order, which may well not be the real one, and another order would have others.", "In the calculated order, spins are opposed in half of the Mn–Mn pairs at 5.84 Å and in all at 7.20 Å. The real crystal's pattern can be another.", "With so heavy an element, second variation can be a third off a self-consistent result.", "The anisotropy is for 0 K, and includes the dipolar energy. We haven't tested the orbital moments against measurements.", "An element's sites are numbered as they come in the structure.", "The remaining notes are on the crystal's structure and ground state.", "In our tests on five chlorides and bromides, the gap in r²SCAN with a U was up to 1.5 eV too narrow.", "r²SCAN+U+rVV10 can choose the wrong magnetic order, or give one to a crystal that really has none."], "caution": "Some of these results are doubtful; see the notes after them.", "values": {"anisotropy_constant_MJ_per_m3": 0.11, "anisotropy_energy_meV_per_magnetic_atom": 0.17, "easy_axis": "[0.01 1 −0.08]", "hard_axis": "[1 −0.02 0.05]", "direction_is_clear_of_the_known_error": null, "orbital_moments_μB": {"spins along [0.01 1 −0.08]": {"Mn": 0.044, "Br1": 0.022}, "spins along [0.14 0.06 1]": {"Mn": 0.041, "Br1": 0.021}}}, "structure": {"cell": {"a": 8.202, "b": 8.302, "c": 7.197, "beta": 101.52}, "sites": [["Mn", "2a", 0, 0, 0], ["Au", "2c", 0, 0, 0.5], ["Br", "4i", 0.2878, 0, 0.9671], ["Br", "8j", 0.0754, 0.2085, 0.289]], "relaxed_in": "r²SCAN+U+rVV10 (U = 1.7 eV on Mn)", "starting_structure": "a calculated one from the Alexandria database"}, "ground_state": {"method": "r²SCAN+U+rVV10", "program": "dft", "energy_above_hull_meV_per_atom": 68, "magnetic_order": "antiferromagnetic"}, "notes_on_the_results": {"notes": ["These values may be far off, even in sign, since it is an insulator whose Mn has 4 of one spin's d orbitals, and none of the other's, over 80% full.", "Spin–orbit coupling is added to the collinear state by second variation. In r²SCAN the spin moments within atomic spheres are Mn ±3.82, Br1 ±0.04 μB. This calculation leaves out the U, so its moments and gap differ from the ground state's. Without spin–orbit coupling, and on a rough k-mesh, the gap is about 0.8 eV.", "The easiest direction comes out as [0.01 1 −0.08]. Spins along [0.14 0.06 1] cost 0.165 meV per magnetic atom more, and along [1 −0.02 0.05], the hardest, 1.400. The barrier between the first two is K = 0.110 MJ/m³. In our tests on insulators semilocal functionals have missed by as much as this K, so which direction is easiest is in some doubt. The order has less symmetry than the crystal, and this is for the domain whose spins are reversed by the shortest step along [1 −1 0] and kept by that along [110].", "In meV per magnetic atom, the energy along [0.14 0.06 1] less that along [0.01 1 −0.08] is made of +0.163 from spin–orbit coupling in second variation and +0.003 from the dipolar fields between the atoms (without a sample's shape). Half the change in each element's spin–orbit energy is Mn +0.015, Au +0.048, Br +0.093. That splits what two elements cause together equally between them, and would add up to the first part if second order were exact.", "Orbital moments are means over a site's atoms, projected on orthogonalised (Löwdin) atomic orbitals, in second variation, and positive where parallel to the atom's spin.", "The dipolar part is summed over the spin density of the run without spin–orbit coupling. It leaves out each atom's field on itself, taking an atom to be all the points that lie nearest to it. With touching spheres as the atoms, it would be +0.005 meV per magnetic atom, in place of +0.003.", "In its projected form, r²SCAN sees the spin density only along the direction that is being tested, so a tilt of the spins away from that direction has no exchange field.", "The finest k-mesh has 320 points, with a smearing of 0.05 eV. The directions are compared by their free energies at that smearing. The PAW data and the cutoff, of 528 eV, are the defaults of the DFT code."]}, "run_times": {"this_property": ["r²SCAN single point (16 atoms, 40 k-points, spin-polarised): 24 s on 8 vCPUs (Intel Xeon).", "NumPy and SciPy, dipolar sum over the spin density: 11 s on 8 vCPUs (Intel Xeon).", "r²SCAN single point with force-theorem magnetic anisotropy, continued from the converged state, 2 runs (16 atoms, 40 k-points, spin-polarised): 86 s and 5.0 min (320-point k-mesh for the non-self-consistent bands) on 8 vCPUs (Intel Xeon).", "Together these used 56 vCPU-minutes."]}}